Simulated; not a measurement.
{"formula": "Ni8Ir2Zn", "space_group": "C2/m", "property": "Mössbauer parameters", "of": {"nucleus": "193Ir"}, "method": {"name": "r²SCAN", "program": "dft", "known_error": "These runs use the DFT code's usual PAW data, as the ground state did."}, "notes": ["The hyperfine field rests on the calculated magnetic order, leaves out its orbital and dipolar parts, which can be as large, and isn't given as a value. It has hardly been tested at this nucleus, and may be several times off.", "Spin–orbit coupling is left out, which can move the gradients at and beside Ir. In our tests it moved some heavy elements' by next to nothing, and Bi's in Bi₂Se₃ by over half.", "The gradients are those of the magnetic state, whose order, uneven filling of the orbitals or slight distortion can give a site a gradient or an asymmetry that the structure's symmetry forbids.", "The remaining notes are on the crystal's structure and ground state.", "r²SCAN can give a metal moments that are too large, or that the real one lacks, and can choose the wrong order."], "values": {"sites": {"Ir": {"isomer_shift_mm_per_s": 0.84, "quadrupole_splitting_mm_per_s": 0.44, "Vzz_1e21_V_per_m2": 2.66, "asymmetry": 0.72, "Vzz_axis": "along b", "contact_hyperfine_field_T": null}}}, "structure": {"cell": {"a": 12.881, "b": 3.594, "c": 5.677, "beta": 105.68}, "sites": [["Ni", "4i", 0.0875, 0, 0.4549], ["Ni", "4i", 0.1809, 0, 0.9137], ["Ni", "4i", 0.3663, 0, 0.8205], ["Ni", "4i", 0.4543, 0, 0.2759], ["Ir", "4i", 0.2743, 0, 0.3579], ["Zn", "2a", 0, 0, 0]], "relaxed_in": "r²SCAN", "starting_structure": "a calculated one from the Alexandria database"}, "ground_state": {"method": "r²SCAN", "program": "dft", "energy_above_hull_meV_per_atom": 19, "magnetic_order": "ferromagnetic"}, "notes_on_the_results": {"notes": ["The parameters are for atoms at rest. Velocities are for the γ ray of 73 keV. The splitting has the sign of eQVzz, for the ground level's tabulated quadrupole moment Q of +751 mb (Stone, IAEA, INDC(NDS)-0833, 2021).", "At Ir the calculation gives a contact hyperfine field of −57.6 T, counted as positive along the crystal's net spin moment.", "By Löwdin's projections in the DFT code, Ir's d orbitals hold 8.04 electrons, and dxy + dx²−y² − (dxz + dyz)/2 − dz² is +0.04, with z along the axis of Vzz. These counts move charge from anions to cations, so they compare only between sites with like neighbours, and to about 0.03 electron. A positive imbalance makes Vzz more positive, but uneven p orbitals, which aren't counted, often outweigh it.", "The isomer shift is against Ir metal, from the density at the nucleus by a straight line that is fitted to the measured shifts of 7 sites. So few sites make the known error itself unsure, and five of them are complex ions, which we calculated in salts of our own choice."]}, "run_times": {"this_property": ["r²SCAN single point with electric field gradients (11 atoms, 1,617 k-points, spin-polarised): 2.2 min on 16 vCPUs (Intel Xeon).", "r²SCAN single point with electric field gradients on a coarser k-mesh as a check (11 atoms, 800 k-points, spin-polarised): 37 s on 16 vCPUs (Intel Xeon).", "r²SCAN single point (11 atoms, 800 k-points, spin-polarised): 73 s on 16 vCPUs (AMD EPYC).", "Together these used 65 vCPU-minutes."]}}